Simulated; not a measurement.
{"formula": "La3Au3Al", "space_group": "C2/m", "property": "relaxed structure and formation energy", "method": {"name": "r²SCAN", "program": "our DFT code", "known_error": "On alloys and other crystals with few anions or none in our tests, it missed measured formation enthalpies by 0.05 eV per atom and volumes by 1.5% on average. Its competing phases and elements may have used any of our builds. Put on one zero, their energies agreed within 0.13 meV per atom in nine of ten, but about one magnetic run in fifty ended in another state."}, "notes": ["A learned potential took the relaxation's first steps, and DFT finished it. No distortion of lower symmetry was looked for, except any that an order of spins or orbitals brings, so the crystal may be unstable against one.", "The values with spin–orbit coupling rest on a further run, with no atom moved. All the others leave it out. In our tests on six compounds, our DFT code and VASP differed by 0.01 eV per atom on average in the coupling's effect on the formation energy.", "The hull is built from a list of measured and predicted phases of these elements, in the same method. Most of those were relaxed by a learned potential and then loosely by DFT, which in a few left the potential's cell as it was.", "In our tests the cohesive energies of 22 transition metals missed by 0.4 eV per atom on average, and a compound carries its elements' errors in proportion.", "The states at the Fermi level are averaged over about 0.1 eV.", "A label such as La1 counts that element's sites, in the structure's order.", "The formation energy is relative to double hcp La, fcc Au and fcc Al.", "Our list of phases has no other structure of this formula, so none was compared."], "values": {"formation_energy_eV_per_atom": -0.816, "energy_above_hull_meV_per_atom": 49, "cohesive_energy_eV_per_atom": 4.48, "band_gap_eV": 0.0, "states_at_fermi_level_per_eV_per_atom": 0.83, "unenhanced_sommerfeld_coefficient_mJ_per_K2_per_mol_of_atoms": 1.96, "density_g_per_cm3": 9.41, "volume_Å3_per_atom": 26.07, "magnetic_order": "none", "formation_energy_with_spin_orbit_eV_per_atom": -0.847, "band_gap_with_spin_orbit_eV": 0.0, "states_at_fermi_level_with_spin_orbit_per_eV_per_atom": 0.8, "dimensions_of_bonding": 3, "is_polar": false, "nearest_neighbours_Å": {"Au–Al": 2.54, "Au–Au": 3.02, "La–Au": 3.17}, "neighbours": {"La1": "6 Au (2 at 3.20, 2 at 3.24 and 2 at 3.26 Å), 4 Al (2 at 3.24, 1 at 3.38 and 1 at 3.44 Å) and 3 La (1 at 3.77 and 2 at 3.91 Å) [1 more Au at 3.67 Å]", "La2": "7 Au at 3.17 to 3.36 Å and 2 La at 3.79 and 3.90 Å", "La3": "6 Au (2 at 3.18, 3 at 3.25 and 1 at 3.32 Å), 2 Al at 3.51 Å and 3 La (1 at 3.79 and 2 at 3.91 Å)", "Au1": "3 Al (2 at 2.54 and 1 at 2.74 Å), 1 Au at 3.02 Å and 5 La (2 at 3.24, 1 at 3.25 and 2 at 3.26 Å)", "Au2": "2 Au at 3.04 and 3.05 Å and 7 La at 3.17 to 3.36 Å", "Au3": "1 Al at 2.87 Å, 1 Au at 3.05 Å and 7 La (2 at 3.20, 4 at 3.25 and 1 at 3.32 Å)", "Al": "4 Au (2 at 2.54, 1 at 2.74 and 1 at 2.87 Å), 6 La at 3.24 to 3.51 Å and 2 Al at 3.51 Å"}, "lowest_mixture_of_other_formulas": [{"formula": "LaAu", "space_group": "Cmcm", "share_of_atoms": 0.571, "formation_energy_eV_per_atom": -0.9, "structure_is_from": "the Materials Project"}, {"formula": "LaAuAl", "space_group": "Imm2", "share_of_atoms": 0.429, "formation_energy_eV_per_atom": -0.818, "structure_is_from": "OQMD"}], "energy_above_that_mixture_meV_per_atom": 49}, "structure": {"cell": {"a": 11.475, "b": 4.341, "c": 15.631, "beta": 110.39}, "sites": [["La", "4i", 0.0198, 0, 0.3851], ["La", "4i", 0.0976, 0, 0.92], ["La", "4i", 0.2411, 0, 0.2328], ["Au", "4i", 0.3601, 0, 0.4545], ["Au", "4i", 0.375, 0, 0.9226], ["Au", "4i", 0.4665, 0, 0.7612], ["Al", "4i", 0.2615, 0, 0.591]], "relaxed_in": "r²SCAN", "before_relaxation": {"source": "a calculated one from the Alexandria database", "space_group": "C2/m", "cell": {"a": 11.388, "b": 4.379, "c": 15.693, "beta": 110.1}, "sites": [["La", "4i", 0.0209, 0, 0.3858], ["La", "4i", 0.0973, 0, 0.9194], ["La", "4i", 0.2451, 0, 0.2338], ["Au", "4i", 0.3598, 0, 0.4556], ["Au", "4i", 0.3748, 0, 0.9222], ["Au", "4i", 0.4657, 0, 0.7611], ["Al", "4i", 0.2623, 0, 0.5951]]}}, "notes_on_the_results": {"notes": ["No lower state came from starting with parallel or opposed spins."]}, "run_times": {"relaxation_and_ground_state": ["The learned potential PET-MAD, first guess at the structure, which DFT may not use (14 atoms): 10 s on 4 vCPUs (Intel Xeon).", "Our DFT code, r²SCAN single point, 2 runs (14 atoms): 28 s (108 k-points, light settings) and 64 s (36 k-points, spin-polarised) on 4 vCPUs (Intel Xeon).", "Our DFT code, r²SCAN single point, 11 runs: from 11 s (14 atoms, 288 k-points) to 1.7 min (28 atoms, 60 k-points, spin-polarised, light settings) on 16 vCPUs, summing to 5.1 min.", "Our DFT code, r²SCAN relaxation (14 atoms, 120 k-points, 5 steps): 23 s on 16 vCPUs (AMD EPYC).", "Our DFT code, r²SCAN single point with band energies (14 atoms, 144 k-points, bands at 215 k-points): 45 s on 16 vCPUs (Intel Xeon).", "Our DFT code, r²SCAN single point with density of states (14 atoms, 64 k-points, 512-point k-mesh for the density of states): 18 s on 16 vCPUs (AMD EPYC).", "Our DFT code, r²SCAN+SOC single point with density of states (14 atoms, 64 k-points, 512-point k-mesh for the density of states): 4.0 min on 16 vCPUs (Intel Xeon).", "Together these used 2.9 vCPU-hours."]}}